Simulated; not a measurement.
{"formula": "BaTi(BO3)2", "space_group": "R-3", "property": "refractive index and optical absorption", "method": {"name": "r²SCAN by independent particles, moved to HSE06's gap, without excitons, local fields, phonons or spin–orbit coupling", "program": "dft", "known_error": "In our tests on 54 crystals with direct gaps over 1.2 eV, it missed the refractive index measured below the gap by 3% on average, while Abbe numbers were about a quarter too high, and absorption near the edge was often only half the measured."}, "notes": ["The onsets share the error of HSE06's gap. In our tests on 35 oxides of early transition metals to which it gave over 4 eV, HSE06's gap was always wider than the measured one, mostly an edge of absorption, by 1.0 eV on average.", "Coordinates of k are in the reciprocal axes of the conventional cell.", "The remaining notes are on the crystal's structure and ground state.", "The gap in r²SCAN is typically 20 to 30% too narrow, by our tests."], "structure": {"cell": {"a": 5.038, "c": 16.428}, "sites": [["Ba", "3a", 0, 0, 0], ["Ti", "3b", 0, 0, 0.5], ["B", "6c", 0, 0, 0.2338], ["O", "18f", 0.0239, 0.4667, 0.9034]], "relaxed_in": "r²SCAN", "starting_structure": "a measured one from the Crystallography Open Database"}, "values": {"refractive_index_at_long_wavelengths": 1.89, "electronic_permittivity": 3.57, "refractive_index_at_589_nm": 1.93, "refractive_index_at_589_nm_by_polarisation": {"across c": 1.98, "along c": 1.84}, "birefringence_at_long_wavelengths": 0.121, "birefringence_at_589_nm": 0.133, "abbe_number": 28, "onset_of_direct_absorption_at_1_per_μm_eV": 4.61, "onset_above_band_gap_eV": 0.36, "onset_of_direct_absorption_at_10_per_μm_eV": 4.87, "direct_absorption_at_589_nm_per_μm": 0, "efficiency_of_an_ideal_solar_cell_0.5_μm_thick_by_direct_absorption_percent": 0.0}, "ground_state": {"method": "r²SCAN", "program": "dft", "energy_above_hull_meV_per_atom": 0, "magnetic_order": "none"}, "notes_on_the_results": {"notes": ["Every transition is moved up by 1.32 eV, which makes the least direct gap 4.25 eV, as in HSE06. That is also its band gap, to within 0.02 eV.", "The transition across r²SCAN's least direct gap, at the zone-boundary point k = (0, 0, 1.5), is forbidden or nearly so: its Kane energy 2|p|²/m is under 0.01 eV. The first transition at that point whose mean Kane energy is 1 eV or more lies 0.74 eV higher.", "Direct absorption that is under 1 per μm, but can still matter in a thick piece, begins at the least direct gap of 4.25 eV.", "The polarisations' onsets lie close together: their spread, from where one reaches 1 per μm to where all do, is 0.03 eV.", "Up to 11 eV, the mean ε₂, smoothed, has peaks of 4.1 at 5.9 eV, 2.3 at 7.8 eV and 3.1 at 8.7 eV."]}, "run_times": {"this_property": ["HSE06 single point with band energies (10 atoms, 81 k-points, bands at 1 k-point): 2.8 min on 16 vCPUs (AMD EPYC).", "r²SCAN single point with independent-particle optics, 2 runs (10 atoms, 196 k-points): 7 s (1 k-point for the optics, 26 empty bands) and 85 s (38 empty bands) on 4 vCPUs (AMD EPYC).", "Together these used 51 vCPU-minutes."]}}